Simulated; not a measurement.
{"formula": "ZrTiFe2", "space_group": "Fm-3m", "property": "relaxed structure and formation energy", "method": {"name": "r²SCAN", "program": "dft", "known_error": "On magnetic metals in our tests, it missed measured formation enthalpies by 0.08 eV per atom and volumes by 2% on average. Its competing phases and elements may have used any of our builds. Put on one zero, their energies agreed within 0.13 meV per atom in nine of ten, but about one magnetic run in fifty ended in another state."}, "notes": ["A learned potential took the relaxation's first steps, and DFT finished it. No distortion of lower symmetry was looked for, except any that an order of spins or orbitals brings, so the crystal may be unstable against one.", "The hull is built from a list of measured and predicted phases of these elements, in the same method. Most of those were relaxed by a learned potential and then loosely by DFT, which in a few left the potential's cell as it was.", "In our tests the cohesive energies of 22 transition metals missed by 0.4 eV per atom on average, and a compound carries its elements' errors in proportion.", "The states at the Fermi level are averaged over about 0.1 eV.", "Our list of phases has no other structure of this formula, so none was compared.", "r²SCAN puts the magnetic metals Cr, Fe and Co too low in energy beside many of their compounds, so one that has been made can seem unstable, most of all where that element is among its competing phases. In our tests, the formation energies of CoSb, Co₂P, Zr₂Co, HfCo₂, FeGe, FeSi and Cr₃Si lay about 0.1 to 0.2 eV per atom above measured ones, but those of Pt's alloys with Cr or Fe (CrPt₃, FePt, FePt₃ and Fe₃Pt) lay about as far below.", "r²SCAN can give a metal moments that are too large, or that the real one lacks, and can choose the wrong order."], "values": {"formation_energy_eV_per_atom": -0.084, "energy_above_hull_meV_per_atom": 105, "cohesive_energy_eV_per_atom": 5.01, "band_gap_eV": 0.0, "states_at_fermi_level_per_eV_per_atom": 0.73, "unenhanced_sommerfeld_coefficient_mJ_per_K2_per_mol_of_atoms": 1.73, "density_g_per_cm3": 6.86, "volume_Å3_per_atom": 15.17, "magnetic_order": "ferrimagnetic", "kind_of_order_is_decided_in_this_method": true, "net_moment_μB_per_formula_unit": 1.42, "dimensions_of_bonding": 3, "is_polar": false, "nearest_neighbours_Å": {"Ti–Fe": 2.7, "Zr–Fe": 2.7}, "neighbours": {"Zr": "8 Fe at 2.70 Å and 6 Ti at 3.12 Å", "Ti": "8 Fe at 2.70 Å and 6 Zr at 3.12 Å", "Fe": "4 Zr at 2.70 Å, 4 Ti at 2.70 Å and 6 Fe at 3.12 Å"}, "lowest_mixture_of_other_formulas": [{"formula": "TiFe", "space_group": "Pm-3m", "share_of_atoms": 0.5, "formation_energy_eV_per_atom": -0.228, "structure_is_from": "the Materials Project"}, {"formula": "ZrFe2", "space_group": "Fd-3m", "share_of_atoms": 0.375, "formation_energy_eV_per_atom": -0.199, "structure_is_from": "the Materials Project"}, {"formula": "Zr", "share_of_atoms": 0.125}], "energy_above_that_mixture_meV_per_atom": 105}, "structure": {"cell": {"a": 6.238}, "sites": [["Zr", "4a", 0, 0, 0], ["Ti", "4b", 0.5, 0.5, 0.5], ["Fe", "8c", 0.25, 0.25, 0.25]], "relaxed_in": "r²SCAN", "before_relaxation": {"source": "a calculated one from the Alexandria database", "space_group": "Fm-3m", "cell": {"a": 6.134}, "sites": [["Zr", "4a", 0, 0, 0], ["Ti", "4b", 0.5, 0.5, 0.5], ["Fe", "8c", 0.25, 0.25, 0.25]]}}, "notes_on_the_results": {"notes": ["The formation energy is relative to ω-Zr (lower in r²SCAN than its usual form), ω-Ti (lower in r²SCAN than its usual form) and ferromagnetic bcc Fe."]}, "run_times": {"relaxation_and_ground_state": ["The learned potential PET-OMat, first guess at the structure, which DFT may not use (4 atoms): 5 s on 4 vCPUs (Intel Xeon).", "r²SCAN single point, 2 runs (4 atoms, spin-polarised): 7 s (6×6×6 k-mesh) and 7 s (8×8×8 k-mesh, light settings) on 4 vCPUs (AMD EPYC).", "r²SCAN relaxation, 2 runs (4 atoms, 9×9×9 k-mesh): 9 s (4 steps) and 16 s (spin-polarised, 6 steps) on 4 vCPUs (Intel Xeon).", "r²SCAN relaxation, 4 runs (spin-polarised): from 10 s (4 atoms, 15×15×15 k-mesh, 4 steps) to 32 s (8 atoms, 1,728 k-points, 4 steps) on 16 vCPUs (Intel Xeon), summing to 68 s.", "r²SCAN single point, 13 runs (light settings): from 4 s (4 atoms, 8×8×8 k-mesh) to 20 s (8 atoms, 256 k-points, spin-polarised) on 4 vCPUs, summing to 2.5 min.", "r²SCAN single point (8 atoms, 1,728 k-points, spin-polarised): 24 s on 16 vCPUs (Intel Xeon).", "r²SCAN single point with band energies (4 atoms, 3,456 k-points, bands at 132 k-points, spin-polarised): 23 s on 4 vCPUs (Intel Xeon).", "Together these used 39 vCPU-minutes."]}}